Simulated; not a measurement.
{"formula": "ZrNiBi", "space_group": "Cmcm", "property": "one free layer's structure and bands, and the energy to peel it off the crystal", "method": {"name": "r²SCAN+rVV10", "program": "dft", "known_error": "In our tests its exfoliation energies lay within the wide scatter of measurements for three crystals and 35% under the one measurement for a fourth, and of gapless layers only graphene has been compared, whose work function it put 0.3 eV too low."}, "notes": ["The layer's values leave out spin–orbit coupling.", "The layer was relaxed with about 14 Å of vacuum between its images, keeping its symmetry, and wasn't tested for distortions or unstable vibrations. Its cell is converged to about 0.3% by its stress, with any steps made between relaxations in fixed cells.", "The space group and the ground state are the bulk crystal's, as are the sizes of the errors in the later notes, though their warnings about the method hold for the layer too."], "caution": "Some of these results are doubtful; see the notes after them.", "structure": {"free_layer": {"layer_group_in_its_standard_setting": "pmma", "cell": {"a": 3.275, "b": 4.034, "gamma": 90.0}, "columns": ["element", "x", "y", "height_Å"], "atoms": [["Zr", 0.0, 0.75, -1.426], ["Zr", 0.0, 0.25, 1.426], ["Ni", 0.5, 0.25, -0.69], ["Ni", 0.5, 0.75, 0.69], ["Bi", 0.5, 0.25, -3.392], ["Bi", 0.5, 0.75, 3.392]], "relaxed_in": "r²SCAN+rVV10"}, "bulk_crystal": {"cell": {"a": 3.278, "b": 19.91, "c": 4.024}, "sites": [["Zr", "4c", 0, 0.0716, 0.25], ["Ni", "4c", 0, 0.4653, 0.25], ["Bi", "4c", 0, 0.3289, 0.25]], "relaxed_in": "r²SCAN+rVV10", "starting_structure": "a calculated one from the Alexandria database"}}, "values": {"exfoliation_energy_meV_per_Å2": 29.9, "exfoliation_energy_meV_per_atom": 66, "layer_band_gap_eV": 0.0, "layer_states_at_fermi_level_per_eV_per_atom": 0.53, "layer_work_function_eV": 4.28, "layer_magnetic_order": "none", "layer_thickness_between_outermost_nuclei_Å": 6.78, "layer_strain_when_freed_percent": {"least": -0.1, "greatest": 0.2}, "layer_spacing_in_the_crystal_Å": 9.96, "shortest_contact_between_layers_Å": 4.07}, "ground_state": {"method": "r²SCAN+rVV10", "program": "dft", "energy_above_hull_meV_per_atom": 52, "magnetic_order": "none"}, "notes_on_the_results": {"notes": ["The shortest contact between the crystal's layers is Bi–Bi, which may be partly a chemical bond, unlike those in the van der Waals crystals of our tests."]}, "run_times": {"this_property": ["r²SCAN+rVV10 single point, 5 runs (6 atoms): from 14 s (238 k-points, spin-polarised, cell with vacuum) to 20 s (1,666 k-points) on 16 vCPUs (AMD EPYC), summing to 82 s.", "r²SCAN+rVV10 single point, 2 runs (6 atoms, 238 k-points, cell with vacuum): 29 to 34 s each on 4 vCPUs (Intel Xeon).", "r²SCAN+rVV10 relaxation in a fixed cell, 4 runs (6 atoms, 238 k-points, cell with vacuum): from 7 s to 16 s (both of those: 4 steps) on 16 vCPUs, summing to 45 s.", "r²SCAN+rVV10 single point with band energies (6 atoms, 238 k-points, bands at 192 k-points, cell with vacuum): 10 s on 16 vCPUs (AMD EPYC).", "Together these used 41 vCPU-minutes."]}}